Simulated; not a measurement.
{"formula": "Pt", "space_group": "Fm-3m", "property": "relaxed structure and ground state", "method": {"name": "PBE0", "program": "dft", "in_general": "The crystal is relaxed with density functional theory in a plane-wave PAW code, using PBE0, a hybrid functional with a quarter of exact exchange, with spin. DFT starts from a learned potential's guess (PET-MAD or PET-OMat) where that lies near the starting structure, and from the starting structure too where the guess goes far. A few collinear magnetic orders are tried wherever a moment survives, and the relaxation keeps the starting symmetry unless such an order lowers it. All this is at 0 K, for perfectly ordered crystals, without zero-point energy, spin–orbit coupling, a Hubbard U or long-range dispersion forces. Here r²SCAN relaxes each crystal first and searches its magnetic orders. PBE0 then relaxes it again on a coarser k-mesh, and its energy is corrected to the usual mesh by the change that r²SCAN shows between the two. In HSE06, where we tested it, that leaves an error of about 2 meV per atom in an insulator, and up to 20 in a metal. Where both functionals give a crystal no moments and a gap of over 0.15 eV, and r²SCAN shows that the coarser mesh displaces its structure, that is corrected in the same way."}, "notes": ["PBE0 began from r²SCAN's result, and ran on a coarser k-mesh. Its energy is corrected to the usual mesh by the change that r²SCAN shows between the two, which in a metal leaves it uncertain by 5 to 20 meV per atom."], "caution": "Some of these results are doubtful; see the notes after them.", "values": {"volume_Å3_per_atom": 15.24, "density_g_per_cm3": 21.25, "formation_energy_eV_per_atom": 0.0, "band_gap_eV": 0.0, "magnetic_order": "ferromagnetic", "net_spin_moment_μB_per_formula_unit": 0.53, "largest_atomic_spin_moment_μB": 0.57}, "structure": {"cell": {"a": 3.936}, "sites": [["Pt", "4a", 0, 0, 0]], "relaxed_in": "PBE0", "starting_structure": "a measured one from the Crystallography Open Database", "before_relaxation": {"space_group": "Fm-3m", "cell": {"a": 3.922}, "sites": [["Pt", "4a", 0, 0, 0]]}}, "measured": ["Measured at an unlisted temperature: a = 3.922 Å (Ochi et al., Inorganic Chemistry, 2013; COD 4334349). The relaxed volume is 1.1% larger."], "notes_on_the_results": {"notes": ["Relaxed Pt: space group Fm-3m, 1 atom in the primitive cell, 15.24 Å³ per atom, 21.25 g/cm³", "Neighbours: Pt has 12 Pt at 2.78 Å [cuboctahedron].", "Formation energy: 0.000 eV per atom, from fcc Pt (space group Fm-3m, ferromagnetic in the lowest state that our search found in PBE0, unlike the real metal).", "Magnetism: ferromagnetic, with a net moment of 0.53 μB per formula unit (μ₀M = 0.407 T). The moments within atomic spheres, whose radii are about 0.4 of each atom's shortest bond and so grow with it, are Pt 0.57 μB. r²SCAN gives smaller moments or none. These came from a start with parallel high spins in PBE0, which ended 66 meV per atom below its run from r²SCAN's state, before any atom moved. Opposed spins of that size weren't tried, so they may lie lower.", "The d or f electrons can settle in several states. Started with a U on them, they end 66 meV per atom lower than from the usual start, before PBE0 moves any atom, and that state is given. The U itself isn't in the result. In a magnetic alloy or element, PBE0 has several states of the d orbitals, and one of lower symmetry may lie below this one. In our tests in HSE06 one did in four of eight such metals, by 0.04 to 0.21 eV per atom.", "r²SCAN had relaxed the crystal to 15.29 Å³ per atom.", "Band gap (PBE0): none, so it is a metal."], "on_the_method": {"caveats": ["The U itself isn't in the result. In a magnetic alloy or element, PBE0 has several states of the d orbitals, and one of lower symmetry may lie below this one. In our tests in HSE06 one did in four of eight such metals, by 0.04 to 0.21 eV per atom."]}}, "run_times": {"this_calculation": ["r²SCAN single point, 10 runs: from 1 s (1 atom, 15×15×15 k-mesh, light settings) to 14 s (1 atom, 24×24×24 k-mesh, spin-polarised) on 4 vCPUs (Intel Xeon), summing to 70 s.", "r²SCAN relaxation, 2 runs (1 atom): 5 s (18×18×18 k-mesh, 5 steps) and 8 s (24×24×24 k-mesh, 4 steps) on 4 vCPUs (Intel Xeon).", "PBE0 single point, 3 runs (1 atom, 14×14×14 k-mesh): from 53 s to 1.9 min (spin-polarised) on 16 vCPUs, summing to 4.0 min.", "PBE0 relaxation (1 atom, 14×14×14 k-mesh, spin-polarised, 4 steps): 5.0 min on 16 vCPUs (Intel Xeon).", "r²SCAN single point, 2 runs (1 atom): 1 s (14×14×14 k-mesh) and 3 s (24×24×24 k-mesh) on 4 vCPUs (Intel Xeon).", "Together these used 2.5 vCPU-hours."]}}